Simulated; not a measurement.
{"formula": "As2Se3", "space_group": "P2_1/c", "property": "a dopant's or impurity's charge states, levels and formation energy", "of": {"defect": "Y on As's site", "site": ["As", "4e", 0.3747, 0.1973, 0.7645]}, "series": ["Guests on As's site in As2Se3 (P2_1/c)", "Y on As's site in different crystals"], "results": {"r²SCAN+rVV10": {"method": {"name": "r²SCAN+rVV10 supercell at one k-point, searched from several starting structures in PBEsol, corrected for its size, and set against HSE06's band edges, with the energies of the states that are stable or nearly so from a larger supercell of 120 atoms at four k-points", "program": "VASP 6.6.1 for the supercells and the alignment of the band edges, and our DFT code for the host's permittivities, gap in HSE06 and competing phases, with our own scripts for the search, the relaxations and the size correction", "known_error": "As it's run here, against 16 measured levels of s and p elements on a site (12 in Si or Ge), this method was 0.09 eV off on average, or 7% of the gap (34% at worst), where guessing mid-gap is 31% off. That passed our mark. It gave no value for 2 more. The tests of the method as it's run here weren't blind: the calculation, and our rules for which values count, were refined after results on those cases had been seen, though nothing was fitted to them. Formation energies were checked only for 8 interstitial 3d metals in Si, and were 0.43 eV (16%) from measured ones on average, and mostly too low.", "formation_energies": "They are VASP's, all shifted by under 0.01 eV, which is our DFT code's difference from it on single points at a charge of 0, each with its own elements. That is because VASP's PAW files here are lighter."}, "values": {"host_band_gap_in_HSE06_eV": 2.0, "stable_charges": [2, 0], "further_charges_may_be_stable": true, "transition_levels": [{"charges": "+2/0", "above_valence_band_eV": 0.33, "below_conduction_band_eV": 1.67}], "formation_energy_with_fermi_level_at_valence_band_top_eV": {"+2": 0.54, "+1": 1.06, "0": 1.2}, "formation_energy_with_fermi_level_in_mid_gap_eV": 1.2, "growth_for_these_energies": {"favours_the_defect": "most", "chemical_potentials_from_elements_at_0_K_eV": {"Y": -5.14, "As": 0.0}, "in_equilibrium_with": ["elemental As", "solid Y₈Se₁₅ (structure by analogy)"]}, "capture_of_a_carrier": {"check_of_the_relaxation_energy": {"method": "r²SCAN+rVV10 in VASP, on its own structures, corrected for each cell's size", "in_the_first_supercell_at_one_k_point_eV": 0.79, "in_120_atoms_with_four_k_points_eV": 0.76, "doubt": "With the atoms held in the first supercell, that method's carrier may be mixed with its band, so that value isn't settled."}, "charge_before": 2, "captures": "electron", "zero_phonon_line_eV": 1.47, "relaxation_energy_eV": null, "mean_phonon_energy_meV": null, "huang_rhys_factor": null, "classical_barrier_to_nonradiative_capture_eV": null, "emission_peak_if_radiative_eV": null, "emission_width_at_300_K_eV": null}}, "bader_charges": {"method": "Bader's partition of r²SCAN+rVV10's density in our DFT code, on VASP's structures and spins, in units of e. They are usually much smaller than formal charges.", "by_the_cell's_charge": {"+2": {"guest": 1.94, "atom_that_it_replaces": 0.55, "nearest_neighbours": [{"element": "As", "count": 1, "mean_charge": 0.42, "in_the_perfect_crystal": 0.53}, {"element": "Se", "count": 8, "mean_charge": -0.44, "in_the_perfect_crystal": -0.36}]}, "0": {"guest": 1.92, "atom_that_it_replaces": 0.55, "nearest_neighbours": [{"element": "As", "count": 1, "mean_charge": 0.4, "in_the_perfect_crystal": 0.53}, {"element": "Se", "count": 7, "mean_charge": -0.56, "in_the_perfect_crystal": -0.36}]}}}, "second_code": {"method": "Our DFT code repeated the stable states in r²SCAN+rVV10 as single points on VASP's structures and spins, with its own PAW files and its own energies of the elements. It then searched each for a lower electronic state, with the spin free and the atoms held. The structures, the band edges, any change in a larger supercell and any hydrogen-like estimate are taken from the first calculation, so those aren't checked.", "levels_above_valence_band": {"(+2/0)": {"VASP_eV": 0.33, "dft_eV": 0.33, "difference_as_percent_of_the_gap": 0.3}}, "formation_energy_from_the_elements_in_mid_gap": {"VASP_eV": -3.95, "dft_eV": -3.95, "difference_as_percent": 0.0}, "search_by_charge": {"+2": "It found no state more than 0.05 eV lower.", "0": "It found no state more than 0.05 eV lower."}}, "g0w0": {"method": "Our DFT code ran G₀W₀ from r²SCAN, without spin–orbit coupling, on the host's own cell, with a k-mesh of 4×2×2, and on the defect's closed shells, with the supercell's 60 sites and one k-point. A closed shell's quasiparticle gives the level with the atoms held, and our own code corrects that for the cell's size, taking its charge as a point. VASP's energy of the relaxation that follows is added where an electron leaves, and subtracted where one arrives. A level that takes several electrons at once is the mean of its steps. These levels weren't converged in the cell's size or checked against measurements, and a d or f level can depend strongly on the functional from which G₀W₀ starts.", "host's_gap_eV": 2.13, "levels": {"(+2/0)": {"r²SCAN+rVV10's_level_as_percent_of_HSE06's_gap": 16, "no_value_in_G₀W₀": "Some of the charge went to a band."}}}}, "HSE06": {"method": {"name": "HSE06 supercell at one k-point, with the atoms relaxed from where r²SCAN+rVV10 left them after a search in PBEsol, and corrected for its size, with r²SCAN+rVV10's changes of energy in a larger supercell of 120 atoms at four k-points", "program": "Our DFT code, after the semilocal runs in VASP 6.6.1, with our own scripts for the search, the relaxations and the size correction", "known_error": "As it's run here, against 18 measured levels of s and p elements on a site (13 in Si or Ge), this method was 0.08 eV off on average, or 9% of the gap (36% at worst), and mostly too high, where guessing mid-gap is 32% off. That passed our mark. The tests of the method as it's run here weren't blind: the calculation, and our rules for which values count, were refined after results on those cases had been seen, though nothing was fitted to them."}, "values": {"host_band_gap_eV": 2.04, "stable_charges": null, "transition_levels": [{"charges": "+2/0", "above_valence_band_eV": null, "below_conduction_band_eV": null}, {"charges": "0/-2", "above_valence_band_eV": null, "below_conduction_band_eV": null}]}}, "DD-RSH-CAM": {"method": {"name": "DD-RSH-CAM supercell at one k-point, with the atoms relaxed from where r²SCAN+rVV10 left them after a search in PBEsol, and corrected for its size, with r²SCAN+rVV10's changes of energy in a larger supercell of 120 atoms at four k-points", "program": "Our DFT code, after the semilocal runs in VASP 6.6.1, with our own scripts for the search, the relaxations and the size correction", "known_error": "As it's run here, against 16 measured levels of s and p elements on a site (13 in Si or Ge), this method was 0.10 eV off on average, or 10% of the gap (42% at worst), and mostly too high, where guessing mid-gap is 31% off. That passed our mark. It gave no value for 2 more. The tests of the method as it's run here weren't blind: the calculation, and our rules for which values count, were refined after results on those cases had been seen, though nothing was fitted to them."}, "values": {"host_band_gap_eV": 2.16, "stable_charges": null, "transition_levels": [{"charges": "+2/0", "above_valence_band_eV": null, "below_conduction_band_eV": null}, {"charges": "0/-2", "above_valence_band_eV": null, "below_conduction_band_eV": null}]}}}, "agreement": "This defect has settled charges or levels only in r²SCAN+rVV10, so no other functional confirms them.", "formation_energy_from_the_elements_in_mid_gap": {"about": "The guest comes from its element at 0 K, and any atom that it replaces returns to its own, so no compound limits their chemical potentials. The Fermi level is in the middle of HSE06's gap, and each method has its own lowest charge there. The elements have r²SCAN's structures and magnetic orders in each method, but for weak moments and moves worth under 0.05 eV, and any change that r²SCAN found in a larger supercell is added in each. Unless it's noted otherwise, the r²SCAN and rev-vdW-DF2 values are VASP's, shifted by our DFT code's difference from it on single points in r²SCAN. The HSE06 value comes from the same code and supercells as its levels, with no dispersion forces. The rev-vdW-DF2 value comes from single points in VASP on r²SCAN's structures and spins, at each charge within 0.5 eV of the lowest in r²SCAN. HSE06's and rev-vdW-DF2's formation energies haven't been checked against measurements.", "r²SCAN+rVV10": {"program": "VASP, shifted towards our DFT code", "charge": 0, "energy_eV": -3.95}, "HSE06": {"no_value": "It isn't settled in this method."}, "rev-vdW-DF2": {"program": "VASP, shifted towards our DFT code", "charge": 0, "energy_eV": -3.52}, "agreement": {"on_the_sign": "they agree", "spread_eV": 0.43, "spread_as_percent_of_the_mean_size": 12}}, "explaining_quantities": {"about": "These are for the first supercell, and the charges that came out stable, except those whose energy is only an estimate. Each functional relaxes from the last one's structure, and stops once it's predicted to gain under 8 meV more (16 in r²SCAN, after its first step), so distances may be a few hundredths of an Å off its own minimum, or still the last one's. One k-point can split bonds that should be equal, by as much as 6% for a soft centre in a narrow gap, and so a splitting of that size doesn't show a real distortion. A guest's move off its site may be false too. Orbitals are Kohn–Sham ones at the supercell's one k-point, which misses the band edges, and count from that functional's own valence-band top with no correction for the cell's charge, so they aren't transition levels. The nearest atoms needn't all be bonded.", "host_band_edges_on_r²SCAN+rVV10's_structure_with_the_mean_potentials_aligned": {"r²SCAN+rVV10": {"valence_band_top_eV": 0.0, "conduction_band_bottom_eV": 1.48}, "HSE06": {"valence_band_top_eV": -0.25, "conduction_band_bottom_eV": 1.75}}, "host_static_permittivity_in_r²SCAN_principal_values": [7.4, 12.0, 14.9], "r²SCAN+rVV10": {"moments_and_shares": "within VASP's atomic spheres", "nearest_atoms_of_the_replaced_atom_Å": {"Se": [2.41, 2.42, 2.44]}, "by_charge": {"+2": {"nearest_atoms_Å": {"Se": [2.83, 2.96, 2.98, 3.04, 3.05, 3.05, 3.1, 3.35], "As": [3.2]}, "guest_off_its_site_Å": 1.23, "largest_move_of_a_host_atom_Å": 0.82, "the_cell's_moment_μB": 0, "highest_filled_orbital": {"eV": -0.16, "percent_on_the_guest": 1}, "lowest_empty_orbital": {"eV": 1.39, "percent_on_the_guest": 12}}, "0": {"nearest_atoms_Å": {"Se": [2.76, 2.8, 2.85, 2.97, 3.21, 3.26, 3.31], "As": [3.27]}, "guest_off_its_site_Å": 0.74, "largest_move_of_a_host_atom_Å": 0.19, "the_cell's_moment_μB": 0, "highest_filled_orbital": {"eV": -0.01, "percent_on_the_guest": 3}, "lowest_empty_orbital": {"eV": 1.53, "percent_on_the_guest": 4}}}}, "HSE06": {"moments_and_shares": "Hirshfeld's and Voronoi's, in our DFT code", "nearest_atoms_of_the_replaced_atom_Å": {"Se": [2.4, 2.41, 2.43]}, "by_charge": {"+2": {"is_settled": false, "nearest_atoms_Å": {"Se": [2.78, 2.97, 2.98, 3.0, 3.05, 3.06, 3.07, 3.39], "As": [3.18]}, "guest_off_its_site_Å": 1.24, "largest_move_of_a_host_atom_Å": 0.8, "the_cell's_moment_μB": 0, "highest_filled_orbital": {"eV": -0.18, "percent_on_the_guest": 1}, "lowest_empty_orbital": {"eV": 1.96, "percent_on_the_guest": 9}}, "0": {"is_settled": false, "nearest_atoms_Å": {"Se": [2.78, 2.79, 2.82, 2.98, 3.22, 3.3, 3.34], "As": [3.31]}, "guest_off_its_site_Å": 0.72, "largest_move_of_a_host_atom_Å": 0.23, "the_cell's_moment_μB": 0, "highest_filled_orbital": {"eV": 0.0, "percent_on_the_guest": 2}, "lowest_empty_orbital": {"eV": 2.11, "percent_on_the_guest": 3}}, "-2": {"is_settled": false, "nearest_atoms_Å": {"Se": [2.79, 2.84, 2.86, 2.95, 2.98, 3.13, 3.36], "As": [3.17]}, "guest_off_its_site_Å": 0.72, "largest_move_of_a_host_atom_Å": 0.62, "the_cell's_moment_μB": 0, "highest_filled_orbital": {"eV": 1.22, "percent_on_the_guest": 1}, "lowest_empty_orbital": {"eV": 2.1, "percent_on_the_guest": 1}}}}, "DD-RSH-CAM": {"moments_and_shares": "Hirshfeld's and Voronoi's, in our DFT code", "nearest_atoms_of_the_replaced_atom_Å": {"Se": [2.4, 2.41, 2.43]}, "by_charge": {"+2": {"is_settled": false, "nearest_atoms_Å": {"Se": [2.78, 2.97, 2.98, 3.0, 3.05, 3.06, 3.07, 3.39], "As": [3.18]}, "guest_off_its_site_Å": 1.24, "largest_move_of_a_host_atom_Å": 0.8, "the_cell's_moment_μB": 0, "highest_filled_orbital": {"eV": -0.18, "percent_on_the_guest": 1}, "lowest_empty_orbital": {"eV": 2.09, "percent_on_the_guest": 9}}, "0": {"is_settled": false, "nearest_atoms_Å": {"Se": [2.78, 2.79, 2.82, 2.97, 3.22, 3.3, 3.33], "As": [3.31]}, "guest_off_its_site_Å": 0.72, "largest_move_of_a_host_atom_Å": 0.23, "the_cell's_moment_μB": 0, "highest_filled_orbital": {"eV": 0.0, "percent_on_the_guest": 2}, "lowest_empty_orbital": {"eV": 2.24, "percent_on_the_guest": 3}}, "-2": {"is_settled": false, "nearest_atoms_Å": {"Se": [2.8, 2.84, 2.86, 2.95, 2.98, 3.13, 3.36], "As": [3.17]}, "guest_off_its_site_Å": 0.73, "largest_move_of_a_host_atom_Å": 0.61, "the_cell's_moment_μB": 0, "highest_filled_orbital": {"eV": 1.2, "percent_on_the_guest": 1}, "lowest_empty_orbital": {"eV": 2.23, "percent_on_the_guest": 1}}}}}, "structure": {"host": {"relaxed_in": "r²SCAN+rVV10", "relaxed_by": "our DFT code", "cell": {"a": 4.322, "b": 9.996, "c": 12.807, "beta": 109.2}, "sites": [["As", "4e", 0.108, 0.1757, 0.4892], ["As", "4e", 0.3747, 0.1973, 0.7645], ["Se", "4e", 0.1281, 0.6193, 0.5974], ["Se", "4e", 0.3178, 0.0911, 0.3468], ["Se", "4e", 0.4401, 0.702, 0.3782]], "starting_structure": "a measured one from the Crystallography Open Database"}, "defect_in_r²SCAN+rVV10": {"supercell_vectors_Å": [[0.0, 9.996, 0.0], [0.104, 0.0, 12.094], [12.967, 0.0, 0.006]], "the_16_nearest_atoms_from_the_guest_by_charge_Å": {"+2": [["Se", 1.89, 1.63, -1.31], ["Se", 1.7, 0.93, 2.24], ["Se", -1.99, -1.93, -1.1], ["Se", 0.22, 2.62, 1.53], ["Se", -2.21, 0.08, 2.09], ["Se", 2.27, -1.86, -0.84], ["Se", -2.18, 1.83, -1.23], ["As", 0.63, 0.68, -3.06], ["Se", 0.25, -2.88, 1.7], ["As", -3.79, 0.97, 0.43], ["As", -0.37, -2.94, -2.73], ["As", -1.57, 2.14, 3.22], ["As", 1.75, -4.03, 0.09], ["As", -2.58, -4.0, 0.09], ["As", -3.74, 0.7, -2.89], ["Se", -0.09, 2.76, -3.95]], "0": [["Se", 2.06, -0.33, 1.81], ["Se", 1.83, 1.42, -1.57], ["Se", -0.1, 2.6, 1.16], ["Se", -2.31, -0.18, 1.86], ["Se", -2.37, 1.56, -1.49], ["Se", -2.09, -2.2, -1.19], ["As", 0.52, 0.33, -3.21], ["Se", 2.07, -2.36, -1.06], ["Se", 0.1, -3.39, 1.59], ["As", -1.57, 1.93, 2.87], ["As", -3.91, 0.63, 0.18], ["As", 2.56, 1.73, 2.81], ["As", -0.59, -3.22, -2.9], ["Se", -0.23, 0.64, 4.5], ["As", 1.47, -4.51, -0.09], ["As", 4.75, 0.57, 0.19]]}}}, "notes": {"on all the methods": ["Charges from +2 to −2 were calculated, in a supercell of 60 atoms whose images lie 10.0 Å apart. There, at one mean-value k-point, away from Γ, VASP relaxed 86 defect structures with PBEsol, and then, with r²SCAN+rVV10, the best at each charge that the defect held. A relaxation stops, often at its first step in the second functional, once it is predicted to gain under 4 meV more in the first or 8 meV in the second (16 after its first step), and that gain is counted. One that runs out of steps may have up to 50 meV left. The size correction (after Kumagai and Oba) uses a static permittivity of 7.4 to 14.9 by axis. Of the structures in PBEsol, 40 began from random distortions on the reported site, at charges of +2, +1, 0 and −2, and one of these came to no usable end. Where PBEsol left other forms near the best there, the lowest few were relaxed in r²SCAN+rVV10 too. Last, two in PBEsol began from the best structure of a nearby charge. That stage, with its finds carried to nearby charges, lowered the first supercell's own state by 0.23 eV at +1. Since the first supercell's size can decide between close structures, two more of them, at a charge of 0, were relaxed in r²SCAN+rVV10 in a larger one too. No clearly lower state came of that. Each of two sites of As had its own search through the charges. The numbers here are for the site As2, on which the defect costs least in r²SCAN+rVV10, to within 0.1 eV, in mid-gap.", "The levels on the other site are only for information, and are from r²SCAN+rVV10's energies in the first supercell, counted from HSE06's valence-band top. On As1 it costs 0.03 eV more in mid-gap, and has (+2/+1) at 0.19 eV; (+1/0) at 0.20 eV; (0/−1) at 1.56 eV; (−1/−2) at 1.66 eV, though not all of that is settled.", "An electron that might trap itself beside it wasn't sought.", "This Y has no valence electron left to give once the defect's charge is 0, so at +2 the further holes are on the host's atoms.", "Only the nearest neighbours are listed, so longer bonds may be left out.", "An element's sites are numbered in the order in which the structure lists them.", "Every value leaves out spin–orbit coupling, which in r²SCAN+rVV10 hardly changes the host's gap.", "The host was relaxed with its symmetry kept. On a coarser k-mesh that both codes took, VASP's gap with the supercell's PAW files differs from our DFT code's in HSE06 by −0.006 eV (−0.3%), and in DD-RSH-CAM by +0.011 eV (+0.5%).", "DD-RSH-CAM's share of exact exchange comes from the electronic permittivity in r²SCAN, and wasn't made self-consistent. Fitted to the screening in the random-phase approximation on r²SCAN's bands, its inverse range is 1.20 Å⁻¹.", "The search can still miss a lower structure. In 91 settled defects of a random sample, twelve further random starting structures at each charge that they held lowered the least energy at some Fermi level by over 0.1 eV in 11, in r²SCAN's first supercell. The median of those falls was 0.4 eV (17% of the gap), and the largest 1.9 eV. Counting unstable charges too, 27 of 424 states fell by over 0.1 eV. This record's values include no such further random structures.", "At a charge of +1, the stage with random starts replaced the search's earlier state, for a gain of under 0.5 eV. That earlier state didn't go on to any larger supercell or hybrid, where it could be the lower. ", "To scale any error here, 0.1 eV is 5% of this crystal's gap in HSE06. The tests and other runs of ours that the methods' notes cite mostly used earlier builds of the programs."], "on r²SCAN+rVV10": ["Aligned by the mean electrostatic potential, HSE06's valence-band top lies 0.25 eV below r²SCAN+rVV10's, and its conduction-band bottom 0.26 eV above r²SCAN+rVV10's, whose gap is 1.48 eV with the supercell's settings. Unless it is said below, a deep level stays put while those edges move, so its depth changes by that edge's shift.", "With r²SCAN+rVV10, VASP also relaxed the states that are stable or nearly so in a larger supercell, of 120 atoms whose images lie 15.7 Å apart, and corrected them likewise. That changed their energies by +0.05 eV at +2, +0.03 eV at +1 and 0.00 eV at 0. In that cell they and the perfect crystal were last relaxed with four k-points in place of one, which by itself changed their energies by up to 0.03 eV. The results include those changes, while the structures and the relaxation that follows a capture are the first cell's. Any other charge takes the change of the nearest one that was repeated. Counting from the valence-band top, the first cell alone gave (+2/0) at 0.35 eV.", "The level (+2/0) takes more than one electron at once (negative U), and there the charge +1 lies 0.19 eV higher. It isn't clear whether one of its orbitals shifts with a band edge from r²SCAN to HSE06, which leaves its acceptor level unsettled.", "At a charge of 0, it has 7 Se at 2.76 to 3.31 Å and 1 As at 3.27 Å, where As had 3 Se at 2.41 to 2.44 Å and 1 As at 3.34 Å, and lies 0.7 Å off the site. At a charge of +2, it has 8 Se at 2.83 to 3.35 Å and 1 As at 3.20 Å, where As had 3 Se at 2.41 to 2.44 Å and 1 As at 3.34 Å, and lies 1.2 Å off the site, and one Se atom has moved 0.8 Å off its site, and two Se have formed a bond of 2.36 Å.", "At a charge of +2 the defect can capture an electron from the conduction-band bottom, which frees 1.47 eV. The atoms then move, by 8.0 amu^½ Å in mass-weighted distance. Any error in HSE06's gap passes into these energies. This capture is at the level (+2/+1), 0.52 eV above the valence-band top and 1.47 eV below the conduction-band bottom. That isn't among the levels above, since the state at a charge of +1 misses being stable by 0.19 eV where it comes nearest. In that state, with one unpaired electron and 76% of the atoms' spin on two Se, it has 8 Se at 2.83 to 3.44 Å and 1 As at 3.26 Å, where As had 3 Se at 2.41 to 2.44 Å and 1 As at 3.34 Å, and lies 1.1 Å off the site. With the atoms held, the captured electron's level lies near its band as the supercell's own run has that, which needn't be at the edge from which these energies count. So it may be mixed with that band's states, which would weaken the forces, and the relaxation energy, the phonons' energy, the Huang–Rhys factor, the barrier and any emission aren't settled. In our tests of an earlier version of this method in GaN, emission peaks were 0.15 to 0.9 eV too low, or 4 to 26% of its gap.", "These further numbers aren't settled. A state at a charge of −2 isn't counted, since a carrier is too loosely held for this method to be trusted on its energy. If it is counted, then by r²SCAN+rVV10's own states, at +2, +1, 0 and −2, (0/−2) lies 0.04 eV below the conduction-band bottom. A carrier in a wide orbital is counted from its band edge there, and moves with it from r²SCAN to HSE06. The energy of so spread an electron depends on the cell. At its one k-point, the perfect crystal's lowest empty level lies 0.10 eV above the conduction-band bottom.", "The supercell's shape and volume were held, and the strain around this Y reaches its images, so the formation energies may be too high or too low.", "Where Y has a partly filled d shell, its levels are less sure, since r²SCAN misplaces such a shell.", "The chemical potentials rest on energies at 0 K in r²SCAN+rVV10, by our DFT code, of the elements, the host and any competing phases, each relaxed within its symmetry and searched for lower magnetic states in small cells. Those phases were picked from lists of known and predicted crystals by earlier calculations and learned potentials' estimates, so one may have been missed. Unmeasured cells that seem to be only the host with a little of the guest weren't counted.", "The potentials depend on a compound of which our lists have no measured structure. If it isn't really so stable, the defect would usually cost less."], "on HSE06": ["Our DFT code then relaxed the perfect cell and four of the defect's structures in HSE06, on the same lattice but without dispersion forces. The perfect cell's atoms moved by up to 0.03 Å, which gained 0.11 eV, and the defect's structures were given the same moves beforehand. The valence-band top and the gap of 2.04 eV are HSE06's by our DFT code for the crystal's own cell, whose atoms were relaxed likewise, but on a k-mesh and with its symmetry kept. That widened the gap by 0.04 eV.", "At each structure's end our DFT code searched for a lower electronic state, with the net spin free. The atoms were held in that search, so it can miss a state that is lower only once they have moved. For the states that count it found none more than 0.03 eV lower.", "With r²SCAN+rVV10, VASP also relaxed the states that are stable or nearly so in a larger supercell, of 120 atoms whose images lie 15.7 Å apart, and corrected them likewise. That changed their energies by +0.05 eV at +2, +0.03 eV at +1 and 0.00 eV at 0. In that cell they and the perfect crystal were last relaxed with four k-points in place of one, which by itself changed their energies by up to 0.03 eV. HSE06 wasn't run in that cell, and its energies at those charges are given the same changes. Any other charge takes the change of the nearest one that was repeated.", "As the Fermi level rises through the gap, the defect's charge seems to go from +2 to 0, then −2. (+2/0) isn't settled, and came out 0.44 eV above the valence-band top and 1.59 eV below the conduction-band bottom. It takes more than one electron at once (negative U), and there the charge +1 lies 0.27 eV higher. (0/−2) isn't settled: at a charge of −1, no state was found that holds its hole, but with a calculated band mass of 0.7 free-electron masses that would be bound too tightly for a hydrogen-like model. Whatever that state's energy, the charges 0 and −2 cross 1.83 eV above the valence-band top and 0.20 eV below the conduction-band bottom. The charge of 0 may not be stable at all, since the state at a charge of −1 may lie lower.", "Counting from the valence-band top, the study from r²SCAN+rVV10's energies, in HSE06's gap of 2.00 eV on r²SCAN's structure, has (+2/0) at 0.33 eV.", "At a charge of 0, it has 7 Se at 2.78 to 3.34 Å and 1 As at 3.31 Å, where As had 3 Se at 2.40 to 2.43 Å and 1 As at 3.35 Å, and lies 0.7 Å off the site. At a charge of +2, it has 8 Se at 2.78 to 3.39 Å and 1 As at 3.18 Å, where As had 3 Se at 2.40 to 2.43 Å and 1 As at 3.35 Å, and lies 1.2 Å off the site, and one Se atom has moved 0.8 Å off its site, and two Se have formed a bond of 2.34 Å. At a charge of −2, it has 7 Se at 2.79 to 3.36 Å and 1 As at 3.17 Å, where As had 3 Se at 2.40 to 2.43 Å and 1 As at 3.35 Å, and lies 0.7 Å off the site.", "The defect's own relaxation in HSE06 gained 0.02 eV at +2, 0.03 eV at +1, 0.02 eV at 0 and 0.05 eV at −2.", "The following capture's numbers are only for information, and aren't settled, since one of its two states isn't counted as stable. At a charge of +2 the defect can capture an electron from the conduction-band bottom, which frees 1.33 eV. The atoms then move, by 7.5 amu^½ Å in mass-weighted distance, and give 0.82 eV to phonons, so the emission peaks at 0.51 eV. Of that relaxation, 0.05 eV is the correction for the cell's size, mostly for the ions' polarisation beyond it. The motion and its forces are only those within the cell. Any error in HSE06's gap passes into these energies. So this capture's relaxation probably includes a step from one well to another, which one pair of parabolas doesn't describe, and no phonon energy, Huang–Rhys factor, barrier or width is given. This capture is at the level (+2/+1), 0.71 eV above the valence-band top and 1.33 eV below the conduction-band bottom. That isn't among the levels above, since the state at a charge of +1 misses being stable by 0.27 eV where it comes nearest. In that state, with one unpaired electron and 77% of the atoms' spin on two Se, it has 7 Se at 2.79 to 3.16 Å and 1 As at 3.25 Å, where As had 3 Se at 2.40 to 2.43 Å and 1 As at 3.35 Å, and lies 1.1 Å off the site.", "This Y has its usual valence at a charge of 0, so at −2 the last electrons may be trapped on the host's atoms beside it."], "on DD-RSH-CAM": ["Our DFT code then relaxed the perfect cell and four of the defect's structures in DD-RSH-CAM, on the same lattice but without dispersion forces. The perfect cell's atoms moved by up to 0.03 Å, which gained 0.12 eV, and the defect's structures were given the same moves beforehand. The valence-band top and the gap of 2.16 eV are DD-RSH-CAM's by our DFT code for the crystal's own cell, whose atoms were relaxed likewise, but on a k-mesh and with its symmetry kept. That widened the gap by 0.04 eV. DD-RSH-CAM's share of exact exchange falls from 100% at short range to 11% at long range, which is the inverse of the crystal's electronic permittivity, and is half way between at 0.4 Å.", "At each structure's end our DFT code searched for a lower electronic state, with the net spin free. The atoms were held in that search, so it can miss a state that is lower only once they have moved. For the states that count it found none more than 0.03 eV lower.", "With r²SCAN+rVV10, VASP also relaxed the states that are stable or nearly so in a larger supercell, of 120 atoms whose images lie 15.7 Å apart, and corrected them likewise. That changed their energies by +0.05 eV at +2, +0.03 eV at +1 and 0.00 eV at 0. In that cell they and the perfect crystal were last relaxed with four k-points in place of one, which by itself changed their energies by up to 0.03 eV. DD-RSH-CAM wasn't run in that cell, and its energies at those charges are given the same changes. Any other charge takes the change of the nearest one that was repeated.", "As the Fermi level rises through the gap, the defect's charge seems to go from +2 to 0, then −2. (+2/0) isn't settled, and came out 0.51 eV above the valence-band top and 1.65 eV below the conduction-band bottom. It takes more than one electron at once (negative U), and there the charge +1 lies 0.26 eV higher. (0/−2) isn't settled: at a charge of −1, no state was found that holds its hole, but with a calculated band mass of 0.7 free-electron masses that would be bound too tightly for a hydrogen-like model. Whatever that state's energy, the charges 0 and −2 cross 1.90 eV above the valence-band top and 0.26 eV below the conduction-band bottom. The charge of 0 may not be stable at all, since the state at a charge of −1 may lie lower.", "Counting from the valence-band top, the study from r²SCAN+rVV10's energies, in HSE06's gap of 2.0 eV, has (+2/0) at 0.33 eV. That puts (+2/0) 1.67 eV below HSE06's conduction-band bottom.", "At a charge of 0, it has 7 Se at 2.78 to 3.33 Å and 1 As at 3.31 Å, where As had 3 Se at 2.40 to 2.43 Å and 1 As at 3.35 Å, and lies 0.7 Å off the site. At a charge of +2, it has 8 Se at 2.78 to 3.39 Å and 1 As at 3.18 Å, where As had 3 Se at 2.40 to 2.43 Å and 1 As at 3.35 Å, and lies 1.2 Å off the site, and 2 Se atoms have moved 0.6 to 0.8 Å off their sites, and two Se have formed a bond of 2.34 Å. At a charge of −2, it has 7 Se at 2.80 to 3.36 Å and 1 As at 3.17 Å, where As had 3 Se at 2.40 to 2.43 Å and 1 As at 3.35 Å, and lies 0.7 Å off the site.", "The defect's own relaxation in DD-RSH-CAM gained 0.02 eV at +2, 0.03 eV at +1, 0.02 eV at 0 and 0.04 eV at −2.", "The following capture's numbers are only for information, and aren't settled, since one of its two states isn't counted as stable. At a charge of +2 the defect can capture an electron from the conduction-band bottom, which frees 1.38 eV. The atoms then move, by 7.6 amu^½ Å in mass-weighted distance, and give 0.80 eV to phonons, so the emission peaks at 0.58 eV. Of that relaxation, 0.05 eV is the correction for the cell's size, mostly for the ions' polarisation beyond it. The motion and its forces are only those within the cell. Any error in DD-RSH-CAM's gap passes into these energies. So this capture's relaxation probably includes a step from one well to another, which one pair of parabolas doesn't describe, and no phonon energy, Huang–Rhys factor, barrier or width is given. This capture is at the level (+2/+1), 0.77 eV above the valence-band top and 1.38 eV below the conduction-band bottom. That isn't among the levels above, since the state at a charge of +1 misses being stable by 0.26 eV where it comes nearest. In that state, with one unpaired electron and 78% of the atoms' spin on two Se, it has 7 Se at 2.79 to 3.16 Å and 1 As at 3.25 Å, where As had 3 Se at 2.40 to 2.43 Å and 1 As at 3.35 Å, and lies 1.1 Å off the site.", "This Y has its usual valence at a charge of 0, so at −2 the last electrons may be trapped on the host's atoms beside it."]}, "run_times": ["HSE06 single point, with a search for lower states, in our DFT code, 2 runs (60 atoms): 377 to 418 s each on 8 vCPUs (Intel Xeon).", "HSE06 relaxation, with a search for lower states, in our DFT code, 5 runs (60 atoms): 376 to 733 s each on 8 vCPUs (AMD EPYC, Intel Xeon).", "HSE06 band edges of the host in our DFT code (20 atoms): 18 s on 16 vCPUs (AMD EPYC).", "HSE06 relaxation of the host's own cell in our DFT code (20 atoms): 133 s on 8 vCPUs (Intel Xeon).", "HSE06 band edges of the host in our DFT code (20 atoms): 52 s on 8 vCPUs (AMD EPYC).", "DD-RSH-CAM single point, with a search for lower states, in our DFT code, 2 runs (60 atoms): 477 to 1,000 s each on 8 vCPUs (Intel Xeon).", "DD-RSH-CAM relaxation, with a search for lower states, in our DFT code, 5 runs (60 atoms): 569 to 2,091 s each on 8 vCPUs (AMD EPYC, Intel Xeon).", "DD-RSH-CAM band edges of the host in our DFT code (20 atoms): 24 s on 16 vCPUs (AMD EPYC).", "DD-RSH-CAM relaxation of the host's own cell in our DFT code (20 atoms): 84 s on 8 vCPUs (AMD EPYC).", "DD-RSH-CAM band edges of the host in our DFT code (20 atoms): 127 s on 8 vCPUs (Intel Xeon).", "HSE06 single point of a reference in our DFT code, 2 runs (2 atoms): 20 to 28 s each on 8 vCPUs (AMD EPYC).", "r²SCAN+rVV10 single point, with a search for lower states, in our DFT code, 3 runs (60 atoms): 75 to 88 s each on 8 vCPUs (AMD EPYC, Intel Xeon).", "r²SCAN+rVV10 single point of a reference in our DFT code, 2 runs (2 atoms): 7 to 9 s each on 8 vCPUs (AMD EPYC, Intel Xeon).", "G₀W₀ of the host in our DFT code (20 atoms): 68 s on 16 vCPUs (Intel Xeon).", "G₀W₀ of a doped supercell in our DFT code, 2 runs (60 atoms): 309 to 323 s each on 16 vCPUs (Intel Xeon)."]}